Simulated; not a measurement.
{"formula": "ZrO2", "space_group": "Pca2_1", "property": "point defect", "of": {"defect": "interstitial Fe"}, "method": {"name": "r²SCAN supercell at one k-point, searched from several starting structures in PBEsol, relaxed in VASP, given its energies by single points in our DFT code, corrected for its size, and set against HSE06's band edges, with VASP's changes of energy in a larger supercell of 192 atoms", "program": "VASP 6.6.1 for the supercells' structures, with our DFT code for their energies, our DFT code for the band edges and the permittivity, and pydefect 0.10.1 for the correction", "known_error": "Twenty-nine levels of Ti to Cu, nearly all in tetrahedral semiconductors, were 0.2 eV from measured ones on average, but both in gaps of over 3.5 eV were 0.8 too high; formation energies were 0.5 eV off for Schottky and Frenkel pairs, nearly all in halides, and a like calculation of neutral oxygen vacancies was 0.8 eV off; those tests had no larger supercell. All those tests but the oxygen vacancies' had VASP's energies for the supercells, and not our DFT code's. The cells weren't relaxed again in our DFT code, which would usually change the energies only slightly. A capture's relaxation and emission peak are more sensitive to that."}, "notes": ["The remaining notes are on the crystal's structure and ground state.", "The gap in r²SCAN is typically 20 to 30% too narrow, by our tests."], "structure": {"cell": {"a": 5.287, "b": 5.073, "c": 5.098}, "sites": [["Zr", "4a", 0.0306, 0.2336, 0], ["O", "4a", 0.1342, 0.4323, 0.3582], ["O", "4a", 0.2294, 0.9637, 0.7512]], "relaxed_in": "r²SCAN", "starting_structure": "a calculated one from the Materials Project"}, "values": {"host_band_gap_eV": 5.5, "stable_charges": [4, 3, 2, 1, 0, -1], "further_charges_may_be_stable": true, "transition_levels": [{"charges": "+4/+3", "above_valence_band_eV": 1.25, "below_conduction_band_eV": 4.24}, {"charges": "+3/+2", "above_valence_band_eV": 2.23, "below_conduction_band_eV": 3.27}, {"charges": "+2/+1", "above_valence_band_eV": 2.96, "below_conduction_band_eV": 2.54}, {"charges": "+1/0", "above_valence_band_eV": 4.07, "below_conduction_band_eV": 1.43}, {"charges": "0/-1", "above_valence_band_eV": 4.2, "below_conduction_band_eV": 1.3}], "formation_energy_with_fermi_level_at_valence_band_top_eV": {"+4": -6.2, "+3": -4.95, "+2": -2.72, "+1": 0.23, "0": 4.3, "-1": 8.5, "-2": 14.0}, "formation_energy_with_fermi_level_in_mid_gap_eV": 2.77, "growth_for_these_energies": {"favours_the_defect": "most", "chemical_potentials_from_elements_at_0_K_eV": {"Fe": 0.0}, "in_equilibrium_with": ["elemental Fe"]}, "unpaired_electrons": {"+4": 2, "+3": 1, "+2": null, "+1": 3, "0": null, "-1": 1}, "capture_of_a_carrier": {"charge_before": 3, "captures": "electron", "zero_phonon_line_eV": 3.27, "relaxation_energy_eV": null, "mean_phonon_energy_meV": null, "huang_rhys_factor": null, "classical_barrier_to_nonradiative_capture_eV": null, "emission_peak_if_radiative_eV": null, "emission_width_at_300_K_eV": null}}, "ground_state": {"method": "r²SCAN", "program": "our DFT code", "energy_above_hull_meV_per_atom": 17, "magnetic_order": "none"}, "notes_on_the_results": {"notes": ["Charges from +4 to −2 were calculated, in a supercell of 96 atoms whose images lie 10.6 Å apart. There, at one mean-value k-point, away from Γ, VASP relaxed about 50 defect structures with PBEsol, and then, with r²SCAN, the best at each charge that the defect held. A relaxation stops, often at its first step in the second functional, once it is predicted to gain under 4 meV more in the first or 8 meV in the second, and that gain is counted. One that runs out of steps may have up to 50 meV left. The size correction (after Kumagai and Oba) uses a static permittivity of 22 to 28 by axis.", "Aligned by the mean electrostatic potential, HSE06's valence-band top lies 0.73 eV below r²SCAN's, and its conduction-band bottom 0.38 eV above r²SCAN's, whose gap is 4.39 eV with the supercell's settings. Unless it is said below, a deep level stays put while those edges move, so its depth changes by that edge's shift.", "The formation energies and levels are from single points in our DFT code with r²SCAN, at the same k-point, on the structures that VASP relaxed: the perfect cell's and the defect's at charges of +4, +3, +2, +1, 0, −1 and −2. The elements' energies are our DFT code's too, as the chemical potentials are. The structures, the spins, the orbitals that decide which states count, the changes in the larger supercell and the relaxation that follows a capture are VASP's. So are r²SCAN's own gap and band edges above, and the energy by which the perfect crystal traps a carrier, which therefore compares only roughly with the energies here.", "With r²SCAN, VASP also relaxed the states that are stable or nearly so in a larger supercell, of 192 atoms whose images lie 14.4 Å apart, and corrected them likewise. That changed their energies by +0.42 eV at +4, +0.23 eV at +3, +0.14 eV at +2, −0.01 eV at +1, −0.01 eV at 0, −0.02 eV at −1 and 0.00 eV at −2. The results include those changes, while the structures, the relaxation that follows a capture and any other state's energy are the first cell's. Counting from the valence-band top, the first cell alone gave (+4/+3) at 1.44 eV; (+3/+2) at 2.32 eV; (+2/+1) at 3.10 eV; (+1/0) at 4.07 eV; (0/−1) at 4.21 eV; (−1/−2) at 5.49 eV. A still larger cell might move (+4/+3), (+2/+1) and the formation energy by up to as much again, either way.", "At a charge of +2, it has 6 O at 1.91 to 2.04 Å. At a charge of +1, with three unpaired electrons and 85% of the atoms' spin on one Fe, it has 5 O at 1.91 to 2.16 Å. At a charge of +3, with one unpaired electron and 87% of the atoms' spin on one Fe, it has 6 O at 1.84 to 1.99 Å. At a charge of +4, with two unpaired electrons and 86% of the atoms' spin on one Fe, it has 6 O at 1.82 to 1.97 Å, and one O atom has moved 0.8 Å towards it. At a charge of 0, with two unpaired electrons and 77% of the atoms' spin on one Fe, it has 5 O at 1.90 to 2.14 Å.", "At a charge of +3 the defect can capture an electron from the conduction-band bottom, which frees 3.27 eV. The energy that the atoms then give to phonons is too sensitive to the small forces that were left on the initial structure, so it isn't given, and nor is what follows from it. Any error in HSE06's gap passes into these energies. Transitions within Fe's own d or f shells weren't calculated. The electron is taken from its band's edge, though by this method it first traps itself in this crystal, by perhaps 0.28 eV, which would lower the zero-phonon line by as much.", "Where Fe has a partly filled d or f shell, its levels are less sure, since r²SCAN misplaces such a shell. The spin isn't settled, since in the first supercell, with two unpaired electrons the charge of +2 lies only about 0.11 eV higher than with none; and with no unpaired electrons the charge of 0 lies only about 0.02 eV higher than with two.", "With the Fermi level less than 1.65 eV above the valence-band top its energy is below zero, so it would form until it had pushed the Fermi level back.", "The charge 0 is stable by only 0.06 eV, which is within this method's error, so it may not be stable at all. Its structure at a charge of −1 isn't described here, and may differ by bonds that are broken or made. No charge more positive than +4 was calculated, though it may reach one, so a level may be missing, and the formation energy too high. Only its likeliest places were calculated, so a lower one may have been missed. Only the nearest neighbours are listed, so longer bonds may be left out. HSE06 often makes so wide a gap too narrow, by a few tenths of an eV or, in the widest, by over 2 eV, so levels may lie further from one edge or both than is given, and one just inside the true gap may be missed. The edges' error also passes into the formation energies of charged states, and of those with a shallow or localised carrier.", "The highest spin of this Fe was run too, and in r²SCAN it lies higher than the state that is given, by 0.43 eV at +4, 0.38 eV at +3 and 0.19 eV at +2, in the first supercell. Another functional may put it lower.", "The remaining notes are on the crystal's structure and ground state.", "The crystal lies 17 meV per atom above another structure of this formula, a measured one (COD 2300296) in space group P2_1/c."]}, "run_times": {"this_property": ["Our DFT code, r²SCAN single point, 9 runs: from 4 s (12 atoms, 72 k-points) to 3.1 min (97 atoms, 1 k-point, spin-polarised, charged cell) on 4 vCPUs, summing to 18 min.", "Our DFT code, HSE06 single point with band energies (12 atoms, 36 k-points, bands at 8 k-points): 55 s on 16 vCPUs (Intel Xeon).", "Our DFT code, r²SCAN single point with band energies (12 atoms, 128 k-points, bands at 4 k-points): 6 s on 4 vCPUs (AMD EPYC).", "Our DFT code, r²SCAN DFPT Γ-point phonons, permittivity and Born charges with their ground state (12 atoms, 72 k-points, further k-points of its own for the field's response): 13 s on 16 vCPUs (AMD EPYC).", "pydefect, finite-size charge corrections, 62 runs: 2 to 4 s each on 4 vCPUs, summing to 2.7 min.", "Its runs, timed or not, include those on the perfect crystal, and any on an element, but not those behind its hull of competing phases."]}}